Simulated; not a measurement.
{"formula": "Rh2ZnSn", "space_group": "P4/mmm", "property": "plasma frequency and Fermi velocity", "method": {"name": "r²SCAN", "program": "The DFT code and BoltzTraP2 26.3.1", "known_error": "In our tests on 28 metals, its plasma frequencies missed the measured ones by 13% in the median and were mostly too high, most of all in the magnets Fe and FeSn, at 1.7 and 2.6 times the measured."}, "notes": ["BoltzTraP2 interpolated the bands from 1976 irreducible k-points. The sums over the Fermi surface are at 300 K, without spin–orbit coupling. The plasma frequency is Drude's, unscreened. All electrons are taken to have one mean free path λ, which isn't calculated. Correlations that make electrons heavier are left out."], "caution": "The crystal's structure or ground state is in some doubt; see the notes after the results.", "structure": {"cell": {"a": 4.268, "c": 3.294}, "sites": [["Rh", "2e", 0, 0.5, 0.5], ["Zn", "1a", 0, 0, 0], ["Sn", "1c", 0.5, 0.5, 0]], "relaxed_in": "r²SCAN", "starting_structure": "a calculated one from the Open Quantum Materials Database"}, "values": {"plasma_frequency_eV": 4.55, "rms_fermi_velocity_1e5_m_per_s": 6.25, "resistivity_times_mean_free_path_1e-16_ohm_m2": 16.6, "lowest_plasma_frequency_eV": 3.99, "highest_plasma_frequency_eV": 5.51, "resistivity_times_mean_free_path_along_best_axis_1e-16_ohm_m2": 11.1, "resistivity_times_mean_free_path_along_worst_axis_1e-16_ohm_m2": 22.0}, "ground_state": {"method": "r²SCAN", "program": "dft", "energy_above_hull_meV_per_atom": 45, "magnetic_order": "none"}, "notes_on_the_results": {"notes": ["The plasma frequency is 3.99 eV in the ab plane and 5.51 along c, with a root mean square of 4.55. On their own k-mesh, these sums have 0.30 states per eV and atom at the Fermi level.", "The resistivity times λ is 22.0 × 10⁻¹⁶ Ω m² in the ab plane and 11.1 along c, with a harmonic mean of 16.6.", "The remaining notes are on the crystal's structure and ground state.", "Another structure of this formula, one from the Materials Project in space group Fm-3m, lies 35 meV per atom below the crystal."]}, "run_times": {"this_property": ["r²SCAN single point with band energies, 6 runs (4 atoms, 768 k-points): from 7 s (bands at 125 k-points) to 12 s (bands at 756 k-points) on 4 vCPUs, summing to 62 s.", "r²SCAN single point with band energies (4 atoms, 768 k-points, bands at 1,976 k-points): 14 s on 16 vCPUs (Intel Xeon).", "BoltzTraP2, band interpolation and Boltzmann transport, 4 runs (4 atoms): from 10 s (4 bands, 125 irreducible k-points) to 33 s (5 bands, 1,976 irreducible k-points) on 4 vCPUs (AMD EPYC), summing to 67 s.", "Together these used 12 vCPU-minutes."]}}